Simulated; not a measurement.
{"formula": "Sc6GaAs2", "space_group": "P-62m", "property": "relaxed structure and formation energy", "method": {"name": "r²SCAN", "program": "dft", "known_error": "On compounds other than oxides and halides in our tests, it missed measured formation enthalpies by 0.06 eV per atom and volumes by 1.6% on average. Its competing phases and elements may have used any of our builds. Put on one zero, their energies agreed within 0.13 meV per atom in nine of ten, but about one magnetic run in fifty ended in another state."}, "notes": ["A learned potential took the relaxation's first steps, and DFT finished it. No distortion of lower symmetry was looked for, except any that an order of spins or orbitals brings, so the crystal may be unstable against one.", "The hull is built from a list of measured and predicted phases of these elements, in the same method. Most of those were relaxed by a learned potential and then loosely by DFT, which in a few left the potential's cell as it was.", "In our tests the cohesive energies of 22 transition metals missed by 0.4 eV per atom on average, and a compound carries its elements' errors in proportion.", "The states at the Fermi level are averaged over about 0.1 eV.", "A label such as Sc1 counts that element's sites, in the structure's order.", "Our list of phases has no other structure of this formula, so none was compared.", "r²SCAN can give a metal moments that are too large, or that the real one lacks, and can choose the wrong order."], "values": {"formation_energy_eV_per_atom": -0.907, "energy_above_hull_meV_per_atom": 21, "cohesive_energy_eV_per_atom": 4.55, "band_gap_eV": 0.0, "states_at_fermi_level_per_eV_per_atom": 0.52, "unenhanced_sommerfeld_coefficient_mJ_per_K2_per_mol_of_atoms": 1.23, "density_g_per_cm3": 4.37, "volume_Å3_per_atom": 20.65, "magnetic_order": "ferromagnetic", "kind_of_order_is_decided_in_this_method": true, "net_moment_μB_per_formula_unit": 6.06, "dimensions_of_bonding": 3, "is_polar": false, "nearest_neighbours_Å": {"Sc–Ga": 2.72, "Sc–As": 2.78}, "neighbours": {"Sc1": "4 As at 2.99 Å, 1 Ga at 3.01 Å and 6 Sc (2 at 3.18 and 4 at 3.31 Å)", "Sc2": "2 Ga at 2.72 Å, 2 As at 2.78 Å and 8 Sc (2 at 3.16, 2 at 3.18 and 4 at 3.31 Å)", "Ga": "9 Sc (6 at 2.72 and 3 at 3.01 Å) [tricapped trigonal prism]", "As": "9 Sc (3 at 2.78 and 6 at 2.99 Å) [AsSc₉ tricapped trigonal prism]"}, "lowest_mixture_of_other_formulas": [{"formula": "Sc10Ga3As3", "space_group": "P-62m", "share_of_atoms": 0.593, "formation_energy_eV_per_atom": -0.943, "structure_is_by_analogy": true}, {"formula": "Sc7As3", "space_group": "I4/mcm", "share_of_atoms": 0.37, "formation_energy_eV_per_atom": -0.996, "structure_is_from": "the Materials Project"}, {"formula": "Sc", "share_of_atoms": 0.037}], "energy_above_that_mixture_meV_per_atom": 21}, "structure": {"cell": {"a": 7.283, "c": 4.045}, "sites": [["Sc", "3f", 0.4126, 0, 0], ["Sc", "3g", 0.7493, 0, 0.5], ["Ga", "1a", 0, 0, 0], ["As", "2d", "1/3", "2/3", 0.5]], "relaxed_in": "r²SCAN", "before_relaxation": {"source": "a calculated one from the Alexandria database", "space_group": "P-62m", "cell": {"a": 7.381, "c": 3.94}, "sites": [["Sc", "3f", 0.4014, 0, 0], ["Sc", "3g", 0.739, 0, 0.5], ["Ga", "1a", 0, 0, 0], ["As", "2d", "1/3", "2/3", 0.5]]}}, "notes_on_the_results": {"notes": ["Through its 4 As, Sc1 shares edges with 8 Sc, and corners with 16 Sc (Sc–As–Sc 70 to 137°). Through its 2 As, Sc2 shares edges with 2 Sc, and corners with 12 Sc (Sc–As–Sc 70 to 137°). That count leaves out Ga.", "The formation energy is relative to hcp Sc (ferromagnetic in r²SCAN, unlike the real metal; the moments lower that metal by about 40 meV per Sc atom), α-Ga and black As (not its usual form)."]}, "run_times": {"relaxation_and_ground_state": ["The learned potential PET-MAD, first guess at the structure, which DFT may not use (9 atoms): 9 s on 4 vCPUs (AMD EPYC).", "r²SCAN single point, 13 runs: from 10 s (9 atoms, 225 k-points, light settings) to 2.0 min (9 atoms, 225 k-points, spin-polarised, light settings) on 4 vCPUs (AMD EPYC), summing to 10 min.", "r²SCAN single point, 8 runs (18 atoms, spin-polarised): from 12 s (5×5×5 k-mesh, light settings) to 2.2 min (180 k-points, light settings) on 16 vCPUs (AMD EPYC), summing to 8.1 min.", "r²SCAN relaxation, 5 runs (spin-polarised, 6 steps): from 18 s (9 atoms, 250 k-points) to 69 s (18 atoms, 120 k-points) on 16 vCPUs (AMD EPYC), summing to 4.3 min.", "r²SCAN single point with band energies (9 atoms, 576 k-points, bands at 120 k-points, spin-polarised): 25 s on 16 vCPUs (AMD EPYC).", "Together these used 4.1 vCPU-hours."]}}